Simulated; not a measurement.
{"formula": "NiF2", "space_group": "Pa-3", "property": "electric field gradients and quadrupole couplings", "method": {"name": "r²SCAN+U (U = 2.4 eV on Ni)", "program": "our DFT code", "known_error": "In our tests on 74 crystals, none a known magnet or with a U, 83 quadrupole couplings lay typically 10% from the measured ones, but small ones can be far off, and in four salts with nearly degenerate d orbitals Fe's Mössbauer splittings were mostly 1.6 to 3 times too large."}, "notes": ["The gradients are for atoms at rest. Vzz is the tensor's principal value of largest size. A coupling is the size of eQVzz/h, for the isotope's tabulated quadrupole moment Q (Stone, IAEA, INDC(NDS)-0833, 2021).", "The gradient at Ni is less sure than the known error says. In our repeats of gradients over 0.3 × 10²¹ V/m² that passed our other checks, our DFT code's and VASP's sizes differed by over a quarter at 17 of 48 sites of Ni and 12 of 44 of Ir, against 4% of all others.", "The gradients are those of the magnetic state, whose order, uneven filling of the orbitals or slight distortion can give a site a gradient or an asymmetry that the structure's symmetry forbids. Where it makes a site's atoms differ, the largest is given. An NQR line leaves out the hyperfine field of that order, which would split it.", "The remaining notes are on the crystal's structure and ground state.", "In our tests on five chlorides and bromides, the gap in r²SCAN with a U was up to 1.5 eV too narrow. We have tested no fluoride, whose gap may be several eV too narrow.", "r²SCAN+U can choose the wrong magnetic order, or give one to a crystal that really has none."], "caution": "The crystal's structure or ground state is in some doubt; see the notes after the results.", "structure": {"cell": {"a": 4.956}, "sites": [["Ni", "4a", 0, 0, 0], ["F", "8c", 0.3442, 0.3442, 0.3442]], "relaxed_in": "r²SCAN+U (U = 2.4 eV on Ni)", "starting_structure": "a calculated one from the Alexandria database"}, "values": {"sites": {"Ni": {"Vzz_1e21_V_per_m2": 0.22, "asymmetry": 0.35, "Vzz_axis": "at 41° to its shortest bond (to F)", "isotope": "61Ni", "quadrupole_coupling_size_MHz": 0.868, "highest_NQR_line_MHz": 0.443}, "F": {"Vzz_1e21_V_per_m2": -9.51, "asymmetry": 0.04}}}, "ground_state": {"method": "r²SCAN+U", "program": "our DFT code", "energy_above_hull_meV_per_atom": 41, "magnetic_order": "antiferromagnetic"}, "notes_on_the_results": {"notes": ["By Löwdin's projections, Ni's d orbitals hold 8.18 electrons, and dxy + dx²−y² − (dxz + dyz)/2 − dz² is −0.09, with z along the axis of Vzz. These counts move charge from anions to cations, so they compare only between sites with like neighbours, and to about 0.03 electron. A positive imbalance makes Vzz more positive, but uneven p orbitals, which aren't counted, often outweigh it.", "The remaining notes are on the crystal's structure and ground state.", "The crystal lies 41 meV per atom above another structure of this formula, a measured one (COD 2100985) in space group P4_2/mnm."]}, "run_times": {"this_property": ["Our DFT code, r²SCAN+U single point with electric field gradients (12 atoms, 432 k-points, spin-polarised): 30 s on 16 vCPUs (AMD EPYC).", "Our DFT code, r²SCAN+U single point (12 atoms, 432 k-points, spin-polarised): 53 s on 16 vCPUs (Intel Xeon).", "Together these used 22 vCPU-minutes."]}}